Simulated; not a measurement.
{"formula": "RbBa2US5", "space_group": "Immm", "property": "relaxed structure and formation energy", "method": {"name": "r²SCAN+rVV10", "program": "dft", "known_error": "On compounds of Pa to Cm in our tests, with or without rVV10, it missed over 50 measured formation enthalpies by 0.07 to 0.08 eV per atom and 147 volumes by 2.2% on average. Its competing phases and elements may have used any of our builds. Put on one zero, their energies agreed within 0.13 meV per atom in nine of ten, but about one magnetic run in fifty ended in another state."}, "notes": ["A learned potential took the relaxation's first steps, and DFT finished it. No distortion of lower symmetry was looked for, except any that an order of spins or orbitals brings, so the crystal may be unstable against one.", "The values with spin–orbit coupling rest on a further run, with no atom moved and the spins started along c. All the others leave it out. With Pa to Cm we haven't tested the coupling's effect on the formation energy against measurement, and it can differ much between functionals and between programs.", "The hull is built from a list of measured and predicted phases of these elements, in the same method. Most of those were relaxed by a learned potential and then loosely by DFT, which in a few left the potential's cell as it was.", "In our tests the cohesive energies of Th to Cm missed by up to 1 eV per atom.", "A label such as S1 counts that element's sites, in the structure's order.", "The formation energy is relative to bcc Rb, bcc Ba, α-U and orthorhombic S₈.", "Our list of phases has no other structure of this formula, so none was compared.", "A partly filled 5f shell has several states in r²SCAN, and a calculation can end in one that is up to 0.1 eV per atom above the lowest, with another gap and another ranking of the magnetic orders.", "The moments on uranium are the spins alone, without the orbital moment, which opposes the spin and is usually as large or larger. The real moments on uranium, and their order, may be quite different, or they may vanish.", "Uranium has no stable isotope, so this crystal is radioactive.", "Its gap is called direct or indirect in the zone of the magnetic cell, which is twice as large as the crystal's primitive cell and folds its bands. r²SCAN puts the filled 5f levels of uranium too high and the empty ones too low, so the real gap may be much wider than r²SCAN's.", "With spin–orbit coupling a gap in r²SCAN+rVV10 is usually too narrow, so it needn't be nearer the real one than the gap without.", "r²SCAN+rVV10 can choose the wrong magnetic order, or give one to a crystal that really has none."], "caution": "Some of these results are doubtful; see the notes after them.", "values": {"formation_energy_eV_per_atom": -2.002, "energy_above_hull_meV_per_atom": 9, "cohesive_energy_eV_per_atom": 4.97, "band_gap_eV": 1.27, "gap_is_direct": true, "least_direct_gap_eV": 1.27, "density_g_per_cm3": 4.38, "volume_Å3_per_atom": 31.91, "magnetic_order": "antiferromagnetic", "kind_of_order_is_decided_in_this_method": false, "net_moment_μB_per_formula_unit": 0.0, "formation_energy_with_spin_orbit_eV_per_atom": -2.013, "band_gap_with_spin_orbit_eV": 0.94, "dimensions_of_bonding": 3, "is_polar": false, "nearest_neighbours_Å": {"U–S": 2.57, "Ba–S": 3.08, "Rb–S": 3.79}, "neighbours": {"Rb": "10 S at 3.79 Å", "Ba": "7 S (2 at 3.08, 1 at 3.13 and 4 at 3.34 Å)", "U": "6 S (2 at 2.57 and 4 at 2.61 Å) [US₆ octahedron, angles 85 to 95°]", "S1": "2 U at 2.57 Å (180° apart), 2 Ba at 3.13 Å and 2 Rb at 3.79 Å", "S2": "1 U at 2.61 Å, 3 Ba (1 at 3.08 and 2 at 3.34 Å) and 2 Rb at 3.79 Å"}, "lowest_mixture_of_other_formulas": [{"formula": "Rb3Ba2US6", "space_group": "C2/m", "share_of_atoms": 0.444, "formation_energy_eV_per_atom": -1.914, "structure_is_from": "Alexandria"}, {"formula": "Ba2US4", "space_group": "Pbam", "share_of_atoms": 0.389, "formation_energy_eV_per_atom": -2.22, "structure_is_from": "Alexandria"}, {"formula": "Ba2US6", "space_group": "P4_2/nmc", "share_of_atoms": 0.167, "formation_energy_eV_per_atom": -1.781, "structure_is_from": "the Materials Project"}], "energy_above_that_mixture_meV_per_atom": 9}, "structure": {"cell": {"a": 5.132, "b": 7.579, "c": 14.768}, "sites": [["Rb", "2a", 0, 0, 0], ["Ba", "4j", 0.5, 0, 0.2878], ["U", "2c", 0.5, 0.5, 0], ["S", "2d", 0.5, 0, 0.5], ["S", "8l", 0, 0.2325, 0.3696]], "relaxed_in": "r²SCAN+rVV10", "before_relaxation": {"source": "a calculated one from the Alexandria database", "space_group": "Immm", "cell": {"a": 5.178, "b": 7.724, "c": 14.832}, "sites": [["Rb", "2a", 0, 0, 0], ["Ba", "4j", 0.5, 0, 0.2871], ["U", "2c", 0.5, 0.5, 0], ["S", "2d", 0.5, 0, 0.5], ["S", "8l", 0, 0.2287, 0.3695]]}}, "notes_on_the_results": {"notes": ["Through its 7 S, Ba shares faces with 2 U, edges with 6 Ba, and corners with 1 Ba and 2 U. Through its 6 S, U shares faces with 4 Ba, and corners with 4 Ba and 2 U (U–S–U 180°). That count leaves out Rb.", "The relaxed crystal is itself among the listed phases, one from Alexandria.", "The magnetic order is undecided, since the states that were compared may fill their orbitals differently.", "An earlier run with moments ended about 35 meV per atom below the ground state that is given, in a state of the electrons that the final runs didn't find again. So the crystal's energy is probably too high by about that, and the differences between its magnetic orders are in doubt."]}, "run_times": {"relaxation_and_ground_state": ["The learned potential PET-OMat, first guess at the structure, which DFT may not use (9 atoms): 7 s on 4 vCPUs (Intel Xeon).", "r²SCAN+rVV10 single point, 7 runs: from 11 s (9 atoms, 24 k-points, light settings) to 31 s (9 atoms, 45 k-points, spin-polarised) on 4 vCPUs (Intel Xeon), summing to 2.4 min.", "r²SCAN+rVV10 single point, 6 runs (spin-polarised): from 10 s (18 atoms, 84 k-points) to 16 s (18 atoms, 24 k-points, light settings) on 16 vCPUs, summing to 77 s.", "r²SCAN+rVV10 relaxation, 3 runs (spin-polarised): from 41 s to 2.5 min (both of those: 18 atoms, 3×3×3 k-mesh, 2 steps) on 16 vCPUs, summing to 4.5 min.", "r²SCAN+rVV10 single point, 2 runs (18 atoms, 84 k-points, spin-polarised): 2.8 to 4.0 min each on 16 vCPUs (Intel Xeon).", "r²SCAN+rVV10 single point with band energies, 3 runs (18 atoms, spin-polarised): from 18 s (84 k-points, bands at 31 k-points) to 51 s (84 k-points, bands at 59 k-points) on 16 vCPUs, summing to 87 s.", "r²SCAN+rVV10+SOC single point with band energies, 2 runs (18 atoms, 16 k-points): 27 s (with a search for the band edges over many further k-points) and 32 s (bands at 11 k-points) on 16 vCPUs.", "Together these used 4.2 vCPU-hours."]}}